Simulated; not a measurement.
{"material": "amorphous SiO₂/largely crystalline HfO₂ with an oxide layer of 50% Lu and 50% Ti", "family": "dipole layers between amorphous silica and largely crystalline hafnia", "design": {"dopant": "Lu", "codopant": "Ti", "share": 50}, "added_cations_1e14_per_cm2": {"Lu": 3.63, "Ti": 3.63}, "method": "Learned potentials made this structure. NEP89 quenched the two films, and PET-MAD relaxed them, and then, with every mass set to 25 u, melted the middle of the stack at 5000 K, held it at 3200 K for 4.5 ps, cooled it to 1400 K in 9 ps and then to 100 K, and relaxed it. r²SCAN at 500 eV (PAW, Γ point, dipole correction) then relaxed it for up to 12 steps, towards 0.12 eV/Å. Atoms tagged 0 stayed where the potentials put them, and those tagged 2 moved as one body. The undoped stacks' and crystalline oxides' values were calculated beforehand in the DFT code, with the same PAW files. A threshold shift is the vacuum step of a blank, which is the same stack with a layer of HfO₂, less this stack's.", "check_against_measurements": "This method missed its check: for six elements, differences between mean shifts were 0.32 V off, where 0.25 was allowed and predicting no change gives 0.44. That supports a large change's direction, and not its size. The other quantities are unchecked. No measured shift was compared for Lu. Measured with Ti alone, in other stacks: about +0.25 V for 1 nm of its oxide (Maeng et al., Applied Physics Letters 96, 082905, 2010).", "limits": "There is no silicon channel, gate metal or fixed charge, and the layer was put at the interface by hand. The potentials have no explicit long-range electrostatics. PET-MAD's energies favour large dipoles more than r²SCAN's do, so it probably exaggerates differences between layers. The slab's free faces can set its gap. The melt's height is fixed by an assumed volume for each oxide, which the added thickness mostly repeats.", "note": "This is one small glass. Its step scatters from glass to glass by 0.6 to 1.2 V, depending on the layer, so only the mean of many is a prediction. A state's shares are as the DFT code divides it among the atoms, and another division would give other shares.", "zero_of_the_shifts": "The blank only adds HfO₂ to HfO₂, which should shift nothing, yet its vacuum step lies 0.26 ± 0.05 V from that of the stack with no layer, for an unknown cause. So the zero of these shifts is unsure by about that much, and those from the blank were mostly more negative than the measured ones. This layer's mean shift is negative from the blank and positive from the stack with no layer, so the calculation doesn't show which way it moves a threshold.", "threshold_shift_of_all_cells_V": {"mean": -0.128, "standard_error": 0.069, "cells": 127, "mean_from_the_stack_with_no_layer": 0.135}, "r2SCAN": {"vacuum_step_hafnia_less_silica_eV": -1.538, "slab_gap_eV": 3.52, "highest_filled_state_shares": {"O": 0.9, "Si": 0.0, "Hf": 0.03, "Ti": 0.0, "Lu": 0.06}, "lowest_empty_state_shares": {"O": 0.18, "Si": 0.01, "Hf": 0.0, "Ti": 0.81, "Lu": 0.0}, "threshold_shift_V": 0.572, "largest_force_left_eV_per_angstrom": 0.085, "dopants": {"Lu": {"effective_coordination_number": 5.66, "oxygen_bond_angstrom": 2.213, "share_of_its_oxygens_on_Si": 0.29, "share_of_its_oxygens_on_Hf": 0.76}, "Ti": {"effective_coordination_number": 4.27, "oxygen_bond_angstrom": 1.864, "share_of_its_oxygens_on_Si": 0.62, "share_of_its_oxygens_on_Hf": 0.25}}, "Si_O_Si_bridges": 39, "oxygens_on_one_Si": 18, "O_O_bonds": 0}, "HSE06_on_that_structure": {"vacuum_step_hafnia_less_silica_eV": -1.657, "slab_gap_eV": 4.844}, "structure_from_the_learned_potentials": {"cell_angstrom": [10.5, 10.5, 29.0], "elements": "O Si Si Si O O O Si O O O O O O O Si O O Si Si O O Si O O Si O O Si O Si O Si O Si O O O Si O O O O O Si Si O O O Si O O O O Si O O Si O O O O O Si O Si O Si Si Si O O O O Hf O O O Hf Hf O Hf O Hf Hf O O Hf O O O O Hf O O O O Hf Hf O O O Hf O O Hf O O O O Hf O Hf Hf O O Hf Hf Hf O O O O O O O O O Hf O O Hf Hf Hf Hf O O O O Hf O O O O Ti Ti O O O O O O Lu O Ti O Lu O O O O Ti O O Lu Lu", "tags": "0001010110010101001110110111000101111000000100001001010101111010110001011212121111122222121211121222222211212221121212112122121111212212112221111111111111111111111111", "positions_angstrom": [[7.743, 0.365, 5.612], [9.655, 6.299, 8.231], [7.18, 1.645, 6.487], [9.828, 6.13, 11.257], [1.966, 5.513, 5.814], [2.614, 3.918, 9.786], [10.245, 7.582, 7.446], [2.716, 9.561, 10.32], [3.847, 0.183, 10.694], [6.762, 8.245, 5.418], [7.498, 1.3, 8.065], [9.528, 0.663, 10.426], [8.402, 5.485, 7.58], [5.757, 10.288, 15.701], [0.429, 5.288, 8.152], [8.074, 0.654, 11.118], [3.124, 0.401, 6.838], [3.268, 7.054, 7.576], [9.758, 5.516, 16.437], [0.41, 7.321, 14.024], [8.288, 5.804, 11.6], [9.973, 4.476, 5.86], [4.383, 6.987, 11.199], [3.663, 5.97, 12.215], [5.882, 6.712, 7.405], [5.311, 8.962, 16.516], [5.893, 7.253, 11.804], [7.2, 10.14, 10.179], [1.796, 0.036, 7.708], [5.55, 1.588, 6.288], [4.544, 6.226, 8.163], [1.325, 10.189, 10.894], [3.195, 3.532, 8.255], [9.604, 6.786, 9.776], [1.588, 3.805, 11.057], [8.383, 3.37, 13.338], [0.388, 4.908, 11.073], [1.057, 1.199, 8.603], [6.973, 10.341, 8.614], [4.412, 6.795, 5.278], [4.245, 4.676, 7.781], [9.366, 8.758, 5.426], [4.045, 2.17, 8.364], [1.952, 6.775, 14.114], [7.913, 9.271, 6.007], [8.308, 4.665, 6.183], [7.144, 5.593, 5.379], [2.264, 9.379, 8.754], [2.196, 3.834, 12.632], [2.872, 6.86, 5.999], [5.365, 10.351, 8.256], [4.667, 6.379, 9.738], [7.734, 9.245, 7.655], [3.32, 8.217, 10.994], [6.051, 6.814, 5.793], [0.926, 2.33, 11.0], [7.751, 3.126, 6.157], [6.909, 6.09, 12.367], [7.918, 0.136, 12.657], [2.739, 0.894, 12.999], [9.448, 4.022, 15.933], [1.903, 3.441, 7.243], [7.263, 6.402, 13.915], [0.908, 4.65, 6.72], [1.825, 0.621, 15.996], [4.171, 0.827, 12.151], [0.64, 10.018, 6.737], [0.274, 8.526, 6.246], [4.538, 0.976, 7.406], [0.587, 0.973, 10.199], [1.712, 7.989, 5.608], [7.477, 2.162, 11.035], [0.6, 2.439, 18.082], [2.132, 5.842, 21.901], [9.722, 2.369, 19.575], [10.105, 2.347, 21.694], [0.362, 5.48, 17.696], [2.132, 9.343, 21.903], [4.512, 2.255, 19.6], [4.498, 5.724, 19.507], [5.656, 9.268, 18.098], [10.072, 5.955, 19.641], [8.307, 9.28, 17.992], [3.598, 9.342, 23.301], [6.262, 0.599, 22.199], [7.378, 2.35, 21.902], [4.85, 5.848, 21.717], [6.262, 7.596, 22.199], [3.115, 2.458, 17.905], [4.893, 0.596, 23.674], [6.401, 7.785, 16.309], [7.708, 4.099, 23.718], [7.218, 7.61, 18.376], [5.948, 3.996, 19.992], [0.678, 7.639, 20.041], [7.375, 9.348, 21.904], [3.798, 1.963, 15.068], [3.598, 2.341, 23.301], [8.855, 2.347, 23.282], [10.147, 7.597, 23.648], [7.707, 0.6, 23.716], [10.103, 5.846, 21.694], [3.597, 5.842, 23.299], [4.85, 9.347, 21.718], [6.041, 5.856, 18.136], [9.875, 9.363, 19.489], [2.45, 7.591, 23.717], [5.869, 0.63, 20.071], [2.45, 4.092, 23.717], [4.893, 7.593, 23.674], [1.018, 0.592, 22.182], [3.791, 8.722, 16.206], [1.966, 4.074, 18.394], [1.018, 4.092, 22.179], [3.408, 0.33, 19.262], [2.45, 0.591, 23.722], [7.142, 3.986, 18.265], [8.855, 5.846, 23.281], [1.981, 2.41, 14.212], [2.374, 4.121, 15.189], [10.148, 4.093, 23.65], [10.132, 6.47, 15.198], [10.146, 0.596, 23.649], [4.893, 4.095, 23.675], [6.609, 4.037, 16.225], [4.851, 2.349, 21.718], [8.328, 2.348, 18.059], [6.467, 2.079, 14.124], [4.444, 9.149, 19.753], [3.354, 4.015, 19.956], [2.133, 2.34, 21.903], [6.432, 5.9, 15.578], [1.017, 7.593, 22.179], [8.854, 9.346, 23.282], [1.77, 0.767, 18.106], [7.377, 5.847, 21.902], [8.726, 7.438, 19.644], [8.73, 4.33, 19.544], [7.708, 7.596, 23.716], [6.262, 4.098, 22.2], [10.103, 9.346, 21.694], [0.751, 4.19, 20.052], [0.37, 9.819, 17.757], [3.518, 5.138, 17.731], [6.587, 2.965, 12.391], [6.829, 0.388, 14.159], [8.32, 0.764, 15.375], [6.051, 7.677, 20.066], [5.07, 10.377, 13.169], [10.375, 7.039, 12.496], [4.625, 5.427, 14.912], [8.742, 0.57, 19.822], [7.174, 0.597, 18.328], [0.767, 0.611, 19.991], [3.029, 5.387, 13.831], [6.114, 4.681, 12.256], [10.317, 10.373, 15.663], [0.038, 1.898, 14.534], [3.508, 7.472, 19.526], [8.346, 6.054, 17.138], [5.7, 2.414, 17.993], [8.832, 2.656, 14.833], [4.908, 2.241, 11.99], [0.315, 8.868, 14.395], [4.389, 3.52, 16.291], [3.564, 10.362, 14.84]]}, "structure_after_r2SCAN": {"cell_angstrom": [10.5, 10.5, 29.0], "elements": "O Si Si Si O O O Si O O O O O O O Si O O Si Si O O Si O O Si O O Si O Si O Si O Si O O O Si O O O O O Si Si O O O Si O O O O Si O O Si O O O O O Si O Si O Si Si Si O O O O Hf O O O Hf Hf O Hf O Hf Hf O O Hf O O O O Hf O O O O Hf Hf O O O Hf O O Hf O O O O Hf O Hf Hf O O Hf Hf Hf O O O O O O O O O Hf O O Hf Hf Hf Hf O O O O Hf O O O O Ti Ti O O O O O O Lu O Ti O Lu O O O O Ti O O Lu Lu", "tags": "0001010110010101001110110111000101111000000100001001010101111010110001011212121111122222121211121222222211212221121212112122121111212212112221111111111111111111111111", "positions_angstrom": [[7.743, 0.365, 5.612], [9.655, 6.299, 8.231], [7.18, 1.645, 6.487], [9.775, 6.176, 11.192], [1.966, 5.513, 5.814], [2.583, 3.929, 9.766], [10.245, 7.582, 7.446], [2.694, 9.602, 10.304], [3.812, 0.254, 10.592], [6.762, 8.245, 5.418], [7.498, 1.3, 8.065], [9.504, 0.632, 10.391], [8.402, 5.485, 7.58], [5.603, 10.445, 15.588], [0.429, 5.288, 8.152], [8.049, 0.649, 11.067], [3.124, 0.401, 6.838], [3.268, 7.054, 7.576], [9.58, 5.639, 16.197], [0.339, 7.433, 13.893], [8.227, 5.874, 11.493], [9.973, 4.476, 5.86], [4.326, 7.031, 11.177], [3.552, 6.001, 12.132], [5.882, 6.712, 7.405], [5.193, 9.025, 16.25], [5.816, 7.329, 11.804], [7.186, 10.095, 10.172], [1.796, 0.036, 7.708], [5.55, 1.588, 6.288], [4.544, 6.226, 8.163], [1.301, 10.21, 10.884], [3.195, 3.532, 8.255], [9.587, 6.852, 9.733], [1.506, 3.834, 10.986], [8.329, 3.504, 13.054], [0.314, 4.94, 11.009], [1.057, 1.199, 8.603], [6.973, 10.341, 8.614], [4.412, 6.795, 5.278], [4.245, 4.676, 7.781], [9.366, 8.758, 5.426], [4.045, 2.17, 8.364], [1.825, 6.783, 14.055], [7.913, 9.271, 6.007], [8.308, 4.665, 6.183], [7.144, 5.593, 5.379], [2.264, 9.379, 8.754], [2.097, 3.873, 12.554], [2.872, 6.86, 5.999], [5.365, 10.351, 8.256], [4.65, 6.422, 9.73], [7.734, 9.245, 7.655], [3.297, 8.285, 11.011], [6.051, 6.814, 5.793], [0.83, 2.366, 10.945], [7.751, 3.126, 6.157], [6.844, 6.128, 12.254], [7.889, 0.184, 12.623], [2.654, 1.012, 12.827], [9.3, 4.172, 15.613], [1.903, 3.441, 7.243], [7.189, 6.346, 13.813], [0.908, 4.65, 6.72], [1.653, 0.765, 15.722], [4.106, 0.959, 12.02], [0.64, 10.018, 6.737], [0.274, 8.526, 6.246], [4.538, 0.976, 7.406], [0.554, 0.978, 10.177], [1.712, 7.989, 5.608], [7.433, 2.136, 10.883], [0.386, 2.54, 17.792], [1.868, 5.939, 21.608], [9.509, 2.472, 19.285], [9.842, 2.444, 21.402], [0.184, 5.569, 17.438], [1.869, 9.44, 21.611], [4.289, 2.342, 19.324], [4.275, 5.836, 19.213], [5.449, 9.294, 17.844], [9.839, 6.05, 19.356], [8.108, 9.354, 17.738], [3.335, 9.438, 23.009], [5.999, 0.695, 21.907], [7.115, 2.446, 21.609], [4.587, 5.944, 21.425], [5.999, 7.693, 21.907], [2.907, 2.542, 17.663], [4.63, 0.692, 23.381], [6.342, 7.922, 16.01], [7.445, 4.195, 23.426], [7.022, 7.691, 18.132], [5.714, 4.118, 19.715], [0.438, 7.736, 19.744], [7.112, 9.445, 21.612], [3.693, 2.025, 14.881], [3.335, 2.438, 23.009], [8.592, 2.443, 22.99], [9.884, 7.694, 23.356], [7.444, 0.696, 23.424], [9.84, 5.943, 21.402], [3.334, 5.938, 23.007], [4.587, 9.444, 21.426], [5.828, 5.961, 17.793], [9.649, 9.458, 19.198], [2.187, 7.688, 23.425], [5.641, 0.728, 19.769], [2.187, 4.188, 23.425], [4.63, 7.69, 23.382], [0.755, 0.689, 21.89], [3.707, 8.705, 15.857], [1.762, 4.18, 18.104], [0.755, 4.188, 21.887], [3.182, 0.399, 18.972], [2.186, 0.688, 23.43], [6.946, 4.09, 18.032], [8.592, 5.942, 22.989], [1.808, 2.438, 14.119], [2.174, 4.127, 15.106], [9.885, 4.19, 23.358], [9.946, 6.702, 15.055], [9.882, 0.693, 23.357], [4.63, 4.192, 23.383], [6.486, 4.101, 15.992], [4.588, 2.445, 21.426], [8.124, 2.471, 17.777], [6.493, 2.234, 13.96], [4.206, 9.222, 19.463], [3.127, 4.126, 19.682], [1.87, 2.437, 21.611], [6.227, 5.966, 15.428], [0.754, 7.69, 21.887], [8.591, 9.443, 22.989], [1.551, 0.882, 17.854], [7.114, 5.944, 21.61], [8.484, 7.531, 19.427], [8.508, 4.421, 19.309], [7.445, 7.693, 23.424], [5.999, 4.194, 21.908], [9.84, 9.443, 21.402], [0.523, 4.285, 19.762], [0.177, 9.924, 17.473], [3.326, 5.241, 17.467], [6.562, 3.055, 12.179], [6.725, 0.504, 14.049], [8.133, 0.838, 15.304], [5.79, 7.721, 19.788], [5.003, 10.517, 13.05], [10.316, 7.119, 12.388], [4.46, 5.432, 14.729], [8.527, 0.674, 19.508], [6.971, 0.696, 17.981], [0.545, 0.72, 19.708], [2.865, 5.389, 13.707], [6.027, 4.754, 12.001], [10.14, 10.468, 15.396], [-0.191, 1.953, 14.303], [3.255, 7.566, 19.243], [8.185, 6.119, 16.963], [5.494, 2.521, 17.735], [8.631, 2.776, 14.588], [4.856, 2.355, 11.846], [0.353, 8.998, 14.174], [4.242, 3.572, 16.093], [3.416, 10.434, 14.638]]}, "run_times": ["melt and quench of 2 cells with the learned potential PET-MAD, 64 runs (166 atoms): 2,174 to 5,168 s each on 4 vCPUs (AMD EPYC, Intel Xeon).", "r²SCAN relaxation, 128 runs (166 atoms): 127 to 1,199 s each on 16 vCPUs (AMD EPYC, Intel Xeon).", "HSE06 single point, 3 runs (166 atoms): 508 to 997 s each on 16 vCPUs (AMD EPYC, Intel Xeon)."]}